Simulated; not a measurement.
{"formula": "TiIrZnAl", "space_group": "F-43m", "property": "lattice thermal conductivity", "of": {"temperature_K": 300}, "method": {"name": "the phonons' Boltzmann equation with three-phonon, four-phonon and isotope scattering, and wave-like tunnelling between branches, on forces from r²SCAN", "program": "The DFT code, phono3py 4.13 and FourPhonon 1.3, with our own scripts for the force constants", "known_error": "In our test of r²SCAN near 300 K on 44 crystals that are bonded in three dimensions, it lay typically 13% above single crystals' measured values and 50% above polycrystals', and one in ten was off by a factor of 2."}, "notes": ["The crystal is taken as perfectly ordered, and any mixing of its elements on one kind of site, as in a solid solution, would usually lower the conductivity, and greatly if their masses differ widely.", "The conductivity is a mean over directions, for the perfect lattice as it is at 0 K, whether or not that survives to this temperature.", "The force constants were fitted to the forces in 84 randomly displaced supercells, with Born charges found by perturbation theory with r²SCAN.", "The strongest bonds set the cubic forces' share, which says little of a loosely held atom.", "The carriers' medians are weighted by the heat that each mode carries, and that of the free path needn't be the product of the other two. These medians follow whichever modes still carry the heat, so more scattering can raise them.", "Branches are counted from the lowest at each wavevector.", "The phonons' mesh has 3,375 wavevectors, and a listed mode's share of the heat is that of all its equivalent wavevectors together. The modes nearest Γ also stand for the longer waves that the mesh misses, so their shares, and those of the lowest frequencies, depend on the mesh. The four-phonon rates are sampled at random, so the lifetime and share of a mode that is scattered mostly that way can be far off.", "Tunnelling between branches is in the conductivity, and is left out of the shares of the heat and of the medians.", "Wavevectors q are in the reciprocal axes of the conventional cell.", "The values leave out spin–orbit coupling.", "The remaining notes are on the crystal's structure and ground state.", "In an intermetallic compound, boride, carbide or silicide of a transition metal, the gap in r²SCAN can be too wide as well as too narrow."], "values": {"conductivity_W_per_m_K": 8.1, "isotopically_pure_conductivity_W_per_m_K": 8.3, "conductivity_in_100_nm_grains_W_per_m_K": 6.2, "frequency_below_which_heat_is_carried_in_100_nm_grains_cm-1": {"50%": 80, "90%": 275}, "percent_of_heat_by_the_lowest_three_branches_in_100_nm_grains": 76, "lattice_thermal_diffusivity_mm2_per_s": 3.1, "isochoric_heat_capacity_MJ_per_m3_K": 2.64, "heat_carriers": {"median_free_path_nm": 20, "median_speed_km_per_s": 2.5, "median_lifetime_ps": 7.6, "percent_of_heat_capacity_that_carries_half_the_heat": 2.8}, "frequency_below_which_heat_is_carried_cm-1": {"50%": 75, "90%": 152}, "percent_of_heat_by_frequency_cm-1": {"0 to 50": 23, "50 to 100": 50, "100 to 150": 17, "150 to 200": 1, "200 to 250": 0, "250 to 300": 5, "over 300": 4}, "percent_of_heat_by_branch": {"1": 29, "2": 20, "3": 33, "4": 5, "5": 3, "6": 2, "7 to 12": 9}, "modes_that_carry_the_most_heat": [{"branch": 3, "at": "q = (1/15, 1/15, 1/15)", "equivalent_wavevectors": 8, "frequency_cm-1": 37, "speed_km_per_s": 5.7, "lifetime_ps": 31, "percent_of_heat": 4.0}, {"branch": 3, "at": "q = (1/5, 1/15, 1/15)", "equivalent_wavevectors": 24, "frequency_cm-1": 62, "speed_km_per_s": 4.9, "lifetime_ps": 18, "percent_of_heat": 3.7}, {"branch": 3, "at": "q = (2/15, 0, 0)", "equivalent_wavevectors": 6, "frequency_cm-1": 33, "speed_km_per_s": 4.4, "lifetime_ps": 53, "percent_of_heat": 2.9}, {"branch": 3, "at": "q = (2/15, 2/15, 0)", "equivalent_wavevectors": 12, "frequency_cm-1": 56, "speed_km_per_s": 5.0, "lifetime_ps": 21, "percent_of_heat": 2.4}, {"branch": 3, "at": "q = (4/15, 2/15, 0)", "equivalent_wavevectors": 24, "frequency_cm-1": 80, "speed_km_per_s": 4.1, "lifetime_ps": 18, "percent_of_heat": 2.3}, {"branch": 3, "at": "q = (1/5, 1/5, 1/15)", "equivalent_wavevectors": 24, "frequency_cm-1": 83, "speed_km_per_s": 4.2, "lifetime_ps": 16, "percent_of_heat": 2.1}, {"branch": 1, "at": "q = (1/5, 1/15, 1/15)", "equivalent_wavevectors": 24, "frequency_cm-1": 29, "speed_km_per_s": 3.5, "lifetime_ps": 20, "percent_of_heat": 2.0}, {"branch": 3, "at": "q = (1/3, 1/15, 1/15)", "equivalent_wavevectors": 24, "frequency_cm-1": 85, "speed_km_per_s": 3.8, "lifetime_ps": 18, "percent_of_heat": 1.9}], "heat_capacity_weighted_anharmonic_linewidth_percent_of_frequency": 1.4, "cubic_forces_at_classical_thermal_displacements_percent_of_harmonic": 14, "four_phonon_percent_of_heat_carrying_phonons_scattering": 23, "tunnelling_percent_of_conductivity": 4}, "structure": {"cell": {"a": 6.117}, "sites": [["Ti", "4a", 0, 0, 0], ["Ir", "4c", 0.25, 0.25, 0.25], ["Zn", "4d", 0.75, 0.75, 0.75], ["Al", "4b", 0.5, 0.5, 0.5]], "relaxed_in": "r²SCAN", "starting_structure": "a calculated one from the Alexandria database"}, "ground_state": {"method": "r²SCAN", "program": "dft", "energy_above_hull_meV_per_atom": 0, "magnetic_order": "none"}, "notes_on_the_results": {"notes": ["The conductivity would be 40% higher without four-phonon scattering, and 2% lower in the relaxation-time approximation.", "Our own correction for the longest sound waves, which phono3py's mesh samples poorly, gives 6% of the conductivity.", "The grains' walls are taken to scatter every phonon. The conductivity in grains includes 0.27 W/(m K) of tunnelling, which was calculated again with the walls' scattering added to the modes' widths.", "Tunnelling isn't calculated again for the mean values without four-phonon scattering and with one isotope of each element, but is held at 0.32 W/(m K).", "By the fitted force constants, the lowest optical mode at Γ is 122 cm⁻¹, with 60% of its kinetic energy on Zn and 35% on Ir; and the lowest mode of the waves that double the cell, at X, is 67 cm⁻¹, moving the atoms mostly across the wavevector, with 51% of its kinetic energy on Zn and 37% on Ir. A mode can be low because its atoms are heavy, so these shares needn't show which atom is held most loosely.", "A separate calculation of its harmonic spectrum, by frozen waves, found no imaginary mode at its own wavevectors."]}, "run_times": {"this_property": ["Drawing of randomly displaced supercells: 1 s on 4 vCPUs (AMD EPYC).", "r²SCAN single point, 80 runs: from 9 s (32 atoms, 36 k-points) to 42 s (32 atoms, 96 k-points) on 16 vCPUs, summing to 23 min.", "r²SCAN single point, 8 runs (16 atoms): from 20 s to 28 s (both of those: 72 k-points) on 4 vCPUs (AMD EPYC), summing to 3.2 min.", "r²SCAN DFPT permittivity and Born charges with their ground state (4 atoms, 7×7×7 k-mesh, further k-points of its own for the field's response): 17 s on 4 vCPUs (AMD EPYC).", "phono3py and FourPhonon, phonon Boltzmann transport with three-phonon scattering and randomly sampled four-phonon processes, after a fit of force constants to given forces (4 atoms, 3,375 three-phonon q-points): 83 s on 16 vCPUs (Intel Xeon).", "Together these used 6.9 vCPU-hours."]}}